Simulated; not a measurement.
{"formula": "RuAsTe", "space_group": "P2_1/c", "property": "phonon spectrum", "method": {"name": "harmonic phonons by finite displacements in r²SCAN", "program": "The DFT code for the forces and phonopy 4.13 for the interpolation, with our own scripts for the force constants and sums", "known_error": "In our tests of r²SCAN on insulators without moments, the highest optical frequency at Γ, without any longitudinal shift, was typically 1.3% from the measured one (91 crystals) and the entropy at 298 K 1.2% (62), with nine in ten within about 6 and 4%, but one soft polar mode was 30% too low."}, "notes": ["The force constants are from frozen waves at 8 distinct wavevectors, on a superlattice that is at least 12 Å across.", "The LO–TO splitting is from Born charges and ε∞ found by perturbation theory with r²SCAN.", "The optical frequencies at Γ are without the shift of the longitudinal modes.", "The sums over the modes are given whether or not the crystal survives to each temperature, and leave out anharmonicity and thermal expansion.", "An instability between the calculated wavevectors could be missed, as could a weak one to a uniform strain.", "The Debye temperature is that of a Debye spectrum with the same mean frequency, and can lie far from the usual one, which rests on the sound waves.", "The dispersion's lines are in the reciprocal axes of the conventional cell, and run from Γ up to the wave that doubles the primitive cell. A point with * is interpolated, which is least sure for the lowest branches, and can make a real mode imaginary. At ζ = 0 the longitudinal modes have their shift for that direction.", "Wavevectors q are in the reciprocal axes of the conventional cell.", "The values leave out spin–orbit coupling."], "caution": "The crystal's structure or ground state is in some doubt; see the notes after the results.", "structure": {"cell": {"a": 6.396, "b": 6.327, "c": 6.439, "beta": 113.39}, "sites": [["Ru", "4e", 0.215, 0.009, 0.2056], ["As", "4e", 0.1462, 0.1436, 0.8309], ["Te", "4e", 0.344, 0.6247, 0.134]], "relaxed_in": "r²SCAN", "starting_structure": "a calculated one from the Materials Project"}, "values": {"has_imaginary_modes": false, "highest_frequency_cm-1": 317, "optical_frequencies_at_gamma_cm-1": [101, 101, 124, 131, 131, 132, 156, 158, 162, 174, 180, 182, 182, 190, 195, 195, 202, 204, 210, 210, 212, 215, 220, 226, 227, 233, 242, 249, 251, 277, 289, 291, 294], "highest_longitudinal_frequency_at_gamma_cm-1": 317, "frequencies_at_zone_boundary_cm-1": {"q = (1/2, 0, 0)": [66, 78, 83, 84, 130, 135, 137, 138, 142, 143, 147, 151, 155, 168, 170, 175, 178, 192, 198, 206, 208, 210, 215, 221, 221, 223, 226, 233, 236, 251, 252, 267, 281, 290, 295, 307], "q = (0, 1/2, 0)": [75, 75, 88, 88, 121, 121, 131, 131, 143, 143, 158, 158, 159, 159, 169, 169, 183, 183, 202, 202, 210, 210, 219, 219, 227, 227, 233, 233, 240, 240, 259, 259, 282, 282, 298, 298], "q = (0, 0, 1/2)": [76, 76, 81, 81, 131, 131, 138, 138, 140, 140, 151, 151, 163, 163, 173, 173, 184, 184, 196, 196, 207, 207, 221, 221, 225, 225, 233, 233, 242, 242, 262, 262, 283, 283, 301, 301], "q = (1/2, 0, 1/2)": [93, 93, 102, 102, 114, 114, 138, 138, 147, 147, 149, 149, 158, 158, 175, 175, 183, 183, 190, 190, 208, 208, 223, 223, 230, 230, 233, 233, 241, 241, 251, 251, 283, 283, 305, 305], "q = (1/2, 1/2, 1/2)": [98, 98, 112, 112, 116, 116, 120, 120, 145, 145, 158, 158, 170, 170, 176, 176, 178, 178, 195, 195, 201, 201, 214, 214, 233, 233, 234, 234, 256, 256, 256, 256, 285, 285, 296, 296], "q = (1/2, 1/2, 0)": [102, 102, 109, 109, 122, 122, 127, 127, 137, 137, 147, 147, 167, 167, 173, 173, 178, 178, 189, 189, 206, 206, 216, 216, 236, 236, 241, 241, 247, 247, 265, 265, 282, 282, 296, 296], "q = (0, 1/2, 1/2)": [105, 105, 106, 106, 121, 121, 126, 126, 137, 137, 148, 148, 164, 164, 176, 176, 184, 184, 192, 192, 198, 198, 220, 220, 235, 235, 237, 237, 253, 253, 262, 262, 283, 283, 296, 296]}, "dispersion_cm-1": {"(ζ, 0, 0)": {"ζ = 0": [0, 0, 0, 101, 101, 124, 131, 131, 132, 156, 159, 163, 174, 180, 182, 182, 190, 195, 196, 204, 206, 210, 211, 212, 215, 220, 226, 227, 233, 242, 251, 267, 277, 291, 294, 308], "ζ = 1/4*": [40, 44, 74, 99, 101, 129, 130, 131, 137, 153, 155, 157, 173, 174, 179, 179, 183, 191, 198, 204, 206, 211, 211, 217, 218, 221, 226, 231, 235, 247, 252, 267, 279, 290, 295, 308], "ζ = 1/2": [66, 78, 83, 84, 130, 135, 137, 138, 142, 143, 147, 151, 155, 168, 170, 175, 178, 192, 198, 206, 208, 210, 215, 221, 221, 223, 226, 233, 236, 251, 252, 267, 281, 290, 295, 307]}, "(0, ζ, 0)": {"ζ = 0": [0, 0, 0, 101, 101, 124, 131, 132, 134, 156, 159, 162, 174, 180, 182, 183, 190, 195, 196, 202, 205, 210, 211, 215, 220, 226, 226, 228, 233, 242, 249, 251, 277, 289, 291, 311], "ζ = 1/4*": [38, 49, 76, 107, 108, 109, 122, 134, 136, 154, 156, 161, 170, 171, 175, 181, 189, 191, 198, 200, 204, 210, 215, 219, 224, 224, 227, 236, 236, 242, 252, 257, 278, 288, 292, 307], "ζ = 1/2": [75, 75, 88, 88, 121, 121, 131, 131, 143, 143, 158, 158, 159, 159, 169, 169, 183, 183, 202, 202, 210, 210, 219, 219, 227, 227, 233, 233, 240, 240, 259, 259, 282, 282, 298, 298]}, "(0, 0, ζ)": {"ζ = 0": [0, 0, 0, 101, 101, 124, 131, 131, 132, 156, 159, 162, 174, 182, 182, 183, 190, 195, 195, 204, 204, 210, 211, 212, 215, 220, 226, 227, 233, 242, 251, 274, 277, 291, 294, 304], "ζ = 1/4*": [42, 45, 76, 97, 102, 127, 132, 132, 136, 152, 155, 156, 166, 178, 179, 185, 190, 191, 192, 196, 203, 208, 215, 218, 222, 224, 226, 228, 235, 245, 257, 268, 280, 288, 298, 303], "ζ = 1/2": [76, 76, 81, 81, 131, 131, 138, 138, 140, 140, 151, 151, 163, 163, 173, 173, 184, 184, 196, 196, 207, 207, 221, 221, 225, 225, 233, 233, 242, 242, 262, 262, 283, 283, 301, 301]}}, "density_of_states": {"bin_width_cm-1": 20, "percent_of_modes": [0, 0, 1, 2, 4, 8, 9, 10, 11, 10, 11, 12, 8, 3, 8, 2]}, "mean_frequency_cm-1": 190, "mean_frequency_by_element_cm-1": {"Ru": 210, "As": 207, "Te": 152}, "debye_temperature_of_the_mean_frequency_K": 364, "widest_gap_cm-1": 0, "zero_point_energy_meV_per_atom": 35.3, "vibrational_free_energy_meV_per_atom": {"50 K": 35, "100 K": 33, "200 K": 17, "298 K": -9, "600 K": -130, "1000 K": -351}, "vibrational_entropy_J_per_K_mol_atoms": {"50 K": 1.8, "100 K": 8.2, "200 K": 20.7, "298 K": 29.6, "600 K": 46.4, "1000 K": 59.0}, "isochoric_heat_capacity_J_per_K_mol_atoms": {"50 K": 4.9, "100 K": 14.1, "200 K": 21.2, "298 K": 23.1, "600 K": 24.5, "1000 K": 24.8}, "isochoric_specific_heat_at_298_K_J_per_g_K": 0.229, "mean_on_site_force_constant_N_per_m": {"Ru": 283, "As": 206, "Te": 187}, "rms_displacement_along_one_axis_at_298_K_Å": {"Ru": 0.053, "As": 0.062, "Te": 0.06}, "rms_displacement_along_one_axis_at_0_K_Å": {"Ru": 0.03, "As": 0.035, "Te": 0.031}, "rms_displacement_by_axis_at_298_K_Å": {"Ru": {"a": 0.054, "b": 0.053, "c": 0.053}, "As": {"a": 0.062, "b": 0.061, "c": 0.061}, "Te": {"a": 0.061, "b": 0.058, "c": 0.061}}}, "ground_state": {"method": "r²SCAN", "program": "dft", "energy_above_hull_meV_per_atom": 0, "magnetic_order": "none"}, "notes_on_the_results": {"notes": ["The zone's boundary is listed only where a wave doubles the cell. The softest mode there has 40% of its kinetic energy on Te, 30% on As and 30% on Ru, and moves the atoms mostly along c. As moves furthest.", "The spectrum has no gap wider than 6 cm⁻¹.", "The remaining notes are on the crystal's structure and ground state.", "Without spin–orbit coupling, a narrow gap in r²SCAN of a compound of Sb, Te, Hg or Tl can be too wide as well as too narrow."]}, "run_times": {"this_property": ["r²SCAN single point (12 atoms, 128 k-points): 29 s on 4 vCPUs (AMD EPYC).", "r²SCAN single point, 81 runs: from 13 s (12 atoms, 128 k-points) to 49 s (24 atoms, 64 k-points) on 16 vCPUs (AMD EPYC), summing to 43 min.", "r²SCAN DFPT permittivity and Born charges with their ground state (12 atoms, 96 k-points, further k-points of its own for the field's response): 57 s on 16 vCPUs (AMD EPYC).", "phonopy, phonon spectrum and thermal properties from given force constants (12 atoms): 7 s on 4 vCPUs (Intel Xeon).", "phonopy, phonon density of states from given force constants (12 atoms): 4 s on 4 vCPUs (Intel Xeon).", "phonopy, phonon dispersion from given force constants (12 atoms): 1 s on 4 vCPUs (Intel Xeon).", "Together these used 12 vCPU-hours."]}}